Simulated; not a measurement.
{"formula": "Zr3Ti2Si3", "space_group": "P6_3/mcm", "property": "magnetic moments under pressure", "method": {"name": "r²SCAN, from cells of slightly less and more volume with the shape and atoms relaxed, at 0 K", "program": "dft", "known_error": "In our tests of r²SCAN on three strongly magnetic metals, the net moment's fall with pressure was within 12% of the measured one in two of them, but three times too small in YFe₂, and in 29 crystals whose d ln m/d ln V was 1 or more, another meta-GGA found no magnetic order in half, and typically differed by a factor of two in the rest."}, "caution": "The crystal's structure or ground state is in some doubt; see the notes after the results.", "structure": {"cell": {"a": 7.792, "c": 5.332}, "sites": [["Zr", "6g", 0.2525, 0, 0.25], ["Ti", "4d", "1/3", "2/3", 0], ["Si", "6g", 0.6025, 0, 0.25]], "relaxed_in": "r²SCAN", "starting_structure": "a calculated one from the Materials Project"}, "values": {"log_moment_slope_with_log_volume": 3.83, "hydrostatic_bulk_modulus_GPa": 138}, "ground_state": {"method": "r²SCAN", "program": "dft", "energy_above_hull_meV_per_atom": 0, "magnetic_order": "antiferromagnetic"}, "notes_on_the_results": {"notes": ["With 2% less and more volume (steps of 0.02 in ln V), and the shape and atoms relaxed, in the same magnetic order, the pressure changes by +2.87 and −2.65 GPa, which is a bulk modulus of 138 GPa. Each 1% of volume changes a by 0.30% and c by 0.39%.", "The integral of the spin density's size, which is 0.10 μB per atom, changes by −7.71% when squeezed and by +7.59% when stretched, so d ln m/d ln V is 3.83.", "The remaining notes are on the crystal's structure and ground state.", "Only some starts reach its moments, and DFT often gives such a metal moments that the real one lacks, so this one's may not be real."]}, "run_times": {"this_property": ["r²SCAN relaxation in a fixed cell, 5 runs (32 atoms, 245 k-points, spin-polarised): from 88 s (2 steps) to 3.7 min (3 steps) on 16 vCPUs, summing to 12 min."]}}